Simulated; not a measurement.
{"defect": "interstitial O", "place": "3.7 Å into the amorphous HfO₂ from interface 2, monolayer MoS₂ over amorphous HfO₂", "stack": "amorphous HfO₂ on monolayer MoS₂", "series": ["interstitial O in a stack of amorphous HfO₂ on monolayer MoS₂, by its depth at interface 1, monolayer MoS₂ under amorphous HfO₂"], "model": "The clean cell has 198 atoms and is 12.7 × 11.0 Å in the plane. It repeats 6 Å of monolayer MoS₂ and 13 Å of amorphous HfO₂, with no vacuum. The periodic stack alternates unstrained monolayer MoS₂ with amorphous HfO₂, whose outermost O atoms are 11 Å apart, across van der Waals gaps. One S atom has a weak bond of 2.9 Å to an exposed Hf. The oxide's faces have 2.9 hydroxyl groups per nm². The oxide was melted and quenched alone, between flat walls, on the learned potential NEP89, and then annealed on the learned potential PET-MAD, while a restraint kept the film from polarising along the normal. This one was chosen from 8 that r²SCAN+rVV10 relaxed, by their energies, gaps, built-in fields and odd coordinations. r²SCAN+rVV10 aged it by keeping whichever of 252 local disturbances lowered it without ordering the glass further, and relaxed its atoms and its period. It is one model of many possible local structures.", "method": "Plane-wave PAW DFT in our DFT code, with waves that fade out about a cutoff of 510 eV and end at 561, the one k-point (¼, ¼, ¼) and 0.01 eV of Gaussian smearing. The meta-GGA r²SCAN and the screened hybrid HSE06 each relaxed all the atoms, at a fixed lattice. In this stack r²SCAN has rVV10 and HSE06 has D3(BJ), and the others have no dispersion. In the model that corrects for periodic images, the sheet has its bulk crystal's permittivities over one layer's spacing, and a further 0.6 Å of vacuum, with smoothed edges, parts it from the insulator on each side. That width was fitted to the far atoms' potentials in 58 charged states of such stacks with glasses, and in five with h-BN. The learned potential PET-MAD, which knows no charge, relaxed 76 starts near this site and proposed 32 forms. Rough neutral single points, and then the relaxed states' orbitals, suggested which charges could be stable with the Fermi level between about -0.9 and 3.7 eV on HSE06's scale below. No charge past ±4 was tried, nor past ±2 in a cell that differs from the clean one only by an O atom or an added H. r²SCAN relaxed the likeliest forms, and some that were built by rule, with the charge +2, +1, 0, −1 or −2. In each charge that it held, it also relaxed any new form among the lowest two that another learned potential found from those forms and 32 or more distortions. That search had two rounds, whose starts and forms are counted together, repeats included. The second had more and other distortions, and handed up to twice as many forms to r²SCAN. HSE06 relaxed the lowest of them and further starts, with the charge +2, +1, 0, −1 or −2. Each charge's lowest state was then solved again, in every functional, with a free spin and a search for lower electronic states. A charge counts only if it stays at the defect. Its periodic images are removed by this study's own solution of Komsa and Pasquarello's model, with a Gaussian charge and a fitted dipole between layers of calculated permittivity, lined up at the far atoms. As a check, HSE06 relaxed each state again in a cell of twice the area, without that search. A layer's band edges are calculated apart, in the same functional on a k-mesh, and lined up by the potential at its inner atoms. They are the bulk material's, and lack a thin layer's confinement, though a monolayer's are those of the lone sheet. A crystal's have r²SCAN's shift from spin–orbit coupling, which nothing else has, and a glass's lie in the tails of its bands. No energy has vibrations or temperature.", "known_errors": "Against 10 measured levels of dangling bonds at Si and SiC under SiO₂, HSE06 was 0.58 eV off on average (28% of the gap). That failed our check, as it did no better between like cases than predicting no change. On Si its +1/0 levels were on average 0.31 eV too low (28%), and its 0/−1 levels 0.13 eV too high (12%). On SiC those of a C adatom over a second-layer C, which may not be the measured centre, were 2.01 eV too high (62%). Against 46 measured levels of main-group defects in bulk crystals, placed in the middle of such stacks' channels, HSE06 gave a value for 43, and was 0.13 eV off on average (7% of the gap). That missed our marks, but beat predicting no change between like cases. Against 24 measured levels of transition metals placed likewise, HSE06 was 0.18 eV off on average (13% of the gap). That passed our check. Against 9 measured levels in insulators, which are less surely assigned, HSE06 gave a value for 7, and was 0.54 eV off on average (8% of the insulator's calculated gap), mostly too low. That missed our marks, but beat predicting no change between like cases. Against 36 measured valence offsets at insulators, HSE06 was 0.73 eV off on average (36% of their size), mostly too low. That missed our marks, but beat predicting no change between like cases. HSE06's isotropic hyperfine couplings were a median of 22% from 9 measured ones. That missed our marks, but beat predicting no change between like cases. A 4×4 k-mesh moved r²SCAN's formation energies of seven defects by up to 0.03 eV (about 1%) in a stack on Si that is 12 Å wide, and a Si vacancy's by 0.18 eV (about 5%) in one of 11 Å. The search for forms had one round unless the method says two, and it can miss a lower one, above all in a glass. After one round, a harder search put some charge over 0.1 eV lower in r²SCAN in 18 of 70 random defects, by 0.55 eV on average (19% of those formation energies) and up to 1.3. After two, a third round did so in 8 of 50 others, by 0.47 eV on average (23% of those formation energies) and up to 1.0. A state with fewer than two unpaired electrons had our DFT code's light search for lower electronic states, and its standard one lowered none of 180 such states. In 139 defects, VASP's r²SCAN levels on the same structures differed by 0.02 eV on average (0.8% of the first layer's HSE06 gap).", "notes": ["In HSE06's charge 0 the added atom has displaced one of the stack's own, which leaves O130 as the interstitial. ", "A cell of twice the area moves HSE06's energy of charge −1 by -0.23 eV, so the values aren't converged to better than that.", "In a cell of twice the area, charge −1 relaxed to other bonds, which is part of its change there.", "The defect may have further levels in its own layer's wider gap, since a charge whose orbital lies in the bands of monolayer MoS₂ can't be kept on it here.", "A level within about 1 eV of an edge of amorphous HfO₂ may be that of a carrier which the glass traps by itself, beside the defect.", "In charge +1 it lies 5.9 Å into the amorphous HfO₂ from interface 1, monolayer MoS₂ under amorphous HfO₂.", "In charge −1 it lies 5.8 Å into the amorphous HfO₂ from interface 1, monolayer MoS₂ under amorphous HfO₂.", "In charge −2 it lies 5.2 Å into the amorphous HfO₂ from interface 1, monolayer MoS₂ under amorphous HfO₂.", "At a level outside the gap of monolayer MoS₂, one of the two charges would in time give its carrier to those bands. It stays at the defect here, since this thin cell's gap is wider or its own atoms hold it."], "conventions": "Edges, levels and orbitals count from each functional's own valence edge of monolayer MoS₂, where that layer comes nearest to the defect. A formation energy has the Fermi level there, and exchanges atoms with O₂ molecules. Atoms keep their numbers in the clean stack. The near atoms' places count from the defect's centre, with z across the layers. Each is at its periodic image nearest that, so a bond may cross the cell's edge. An IAO charge is an atom's charge in our DFT code's intrinsic atomic orbitals. A distortion leaves out any shift of the whole sheet against the film.", "band_edges_eV": {"HSE06": {"monolayer MoS₂": {"valence": 0.0, "conduction": 2.12}, "amorphous HfO₂": {"valence": -0.86, "conduction": 4.69}}, "HISS": {"monolayer MoS₂": {"valence": 0.0, "conduction": 2.14}, "amorphous HfO₂": {"valence": -1.29, "conduction": 5.07}}, "TASK": {"monolayer MoS₂": {"valence": 0.0, "conduction": 1.76}, "amorphous HfO₂": {"valence": -0.38, "conduction": 4.93}}, "r²SCAN": {"monolayer MoS₂": {"valence": 0.0, "conduction": 1.73}, "amorphous HfO₂": {"valence": -0.46, "conduction": 3.96}}}, "lowest held charges as the Fermi level rises through the gap of monolayer MoS₂": {"HSE06": ["0", "−2"], "HISS": ["0", "−2"], "TASK": ["0", "−2"], "r²SCAN": ["0", "−2"]}, "charge_transition_levels": [{"charges": "+1/0", "eV": {"HSE06": -0.26, "HISS": -0.19, "TASK": -0.65, "r²SCAN": -0.61}, "against monolayer MoS₂": {"under the valence edge": ["HSE06", "HISS", "TASK", "r²SCAN"]}, "in_HSE06": {"both_charges_can_be_the_lowest": true, "mass_weighted_distortion_angstrom_root_u": 19.3, "note": "The two charges differ in their bonds, so the distortion and any relaxation energy include that rebonding, which may have a barrier.", "from the edges of monolayer MoS₂, eV": {"over_valence": -0.26, "under_conduction": 2.38}, "from the edges of amorphous HfO₂, eV": {"over_valence": 0.6, "under_conduction": 4.95}, "at the fixed atoms of charge +1": {"vertical_level_eV": 1.77, "relaxation_energy_eV": 2.03}, "eV in a cell of twice the area": -0.24}}, {"charges": "0/−1", "eV": {"HSE06": 1.98, "HISS": 2.1, "TASK": 1.56, "r²SCAN": 1.43}, "against monolayer MoS₂": {"in the gap": ["HSE06", "HISS", "TASK", "r²SCAN"]}, "in_HSE06": {"both_charges_can_be_the_lowest": false, "mass_weighted_distortion_angstrom_root_u": 23.8, "note": "The two charges differ in their bonds, so the distortion and any relaxation energy include that rebonding, which may have a barrier.", "from the edges of monolayer MoS₂, eV": {"over_valence": 1.98, "under_conduction": 0.14}, "from the edges of amorphous HfO₂, eV": {"over_valence": 2.84, "under_conduction": 2.71}, "eV in a cell of twice the area": 1.74}}, {"charges": "0/−2", "eV": {"HSE06": 1.32, "HISS": 1.4, "TASK": 1.03, "r²SCAN": 0.94}, "against monolayer MoS₂": {"in the gap": ["HSE06", "HISS", "TASK", "r²SCAN"]}, "in_HSE06": {"both_charges_can_be_the_lowest": true, "mass_weighted_distortion_angstrom_root_u": 24.4, "note": "The two charges differ in their bonds, so the distortion and any relaxation energy include that rebonding, which may have a barrier.", "from the edges of monolayer MoS₂, eV": {"over_valence": 1.32, "under_conduction": 0.8}, "from the edges of amorphous HfO₂, eV": {"over_valence": 2.19, "under_conduction": 3.37}, "eV in a cell of twice the area": 1.28}}, {"charges": "−1/−2", "eV": {"HSE06": 0.66, "HISS": 0.7, "TASK": 0.51, "r²SCAN": 0.46}, "against monolayer MoS₂": {"in the gap": ["HSE06", "HISS", "TASK", "r²SCAN"]}, "in_HSE06": {"both_charges_can_be_the_lowest": false, "mass_weighted_distortion_angstrom_root_u": 14.9, "note": "The two charges differ in their bonds, so the distortion and any relaxation energy include that rebonding, which may have a barrier.", "from the edges of monolayer MoS₂, eV": {"over_valence": 0.66, "under_conduction": 1.46}, "from the edges of amorphous HfO₂, eV": {"over_valence": 1.53, "under_conduction": 4.03}, "eV in a cell of twice the area": 0.82}}], "U = E(q+1) + E(q−1) − 2E(q), in eV, by q": {"0": {"HSE06": 2.24, "HISS": 2.29, "TASK": 2.21, "r²SCAN": 2.04}, "−1": {"HSE06": -1.31, "HISS": -1.4, "TASK": -1.05, "r²SCAN": -0.97}}, "charge_states": [{"charge": "+1", "formation_energy_eV": {"HSE06": 0.91, "HISS": 1.04, "r²SCAN": 1.1}, "in_HSE06": {"net_spin_moment_mu_B": 1, "atoms": [{"atom": "O199", "bonds_angstrom": {"O159": 1.342, "Hf52": 2.261}, "bond_angles_degrees": [105.9], "iao_charge": -0.06}, {"atom": "Hf52", "bonds_angstrom": {"O95": 2.019, "O108": 2.069, "O174": 2.096, "O143": 2.132, "O168": 2.148, "O199": 2.261, "O186": 2.428}, "iao_charge": 1.54, "iao_charge_in_the_clean_stack": 1.61}, {"atom": "O159", "bonds_angstrom": {"O199": 1.342, "Hf88": 2.2, "Hf71": 2.273}, "bond_angles_degrees": [102.5, 109.3, 126.4], "iao_charge": -0.34, "iao_charge_in_the_clean_stack": -0.78}], "new_bonds_angstrom": {"Hf52–O143": 2.13, "Hf52–O199": 2.26, "O159–O199": 1.34}, "broken_bonds_angstrom": {"Hf52–O159": 2.93}, "largest_move_of_a_host_atom_angstrom": {"within 5 Å": 0.57, "beyond": 0.18}, "hirshfeld_spins": {"O199": 0.67, "O159": 0.15}, "hyperfine_couplings_MHz": [{"atom": "O199", "isotope": "O-17", "isotropic": -60.5, "principal_values": [-316.0, 66.3, 68.3]}, {"atom": "O159", "isotope": "O-17", "isotropic": -14.5, "principal_values": [-73.1, 12.0, 17.7]}, {"atom": "O110", "isotope": "O-17", "isotropic": -30.5, "principal_values": [-47.4, -22.1, -21.9]}, {"atom": "O186", "isotope": "O-17", "isotropic": -18.4, "principal_values": [-38.8, -8.2, -8.1]}], "localised_orbitals": [{"eV": 1.31, "spin": "down", "filling": 0.0, "share_on_the_near_atoms": 0.94, "largest_shares": {"O199": 0.63, "O159": 0.15}}], "included_correction_for_periodic_images_eV": 0.04, "near_atoms_angstrom": {"O130": [0.01, -0.12, 0.18], "Hf86": [-0.5, -1.5, -1.05], "Hf72": [1.38, 0.22, 1.53], "O199": [-0.13, 2.52, -0.87], "O105": [1.25, -1.07, -2.14], "O102": [2.61, -0.8, 0.25], "O145": [-2.45, -1.43, -0.42], "O185": [0.29, 1.85, 2.23], "O104": [2.41, 1.74, 0.09], "O129": [-1.38, -0.54, -2.6], "Hf93": [2.59, 0.38, -1.5], "O118": [0.71, -3.1, -0.46], "O115": [1.19, -1.37, 2.73], "O119": [-2.82, -0.13, 1.74], "O108": [-2.84, 1.58, -0.84], "O106": [-0.97, -2.59, 1.91], "O110": [1.51, 1.93, -2.41], "O159": [0.58, 3.61, -0.54], "O186": [-1.75, 3.4, 0.67], "Hf71": [0.08, 3.85, 1.67], "Hf52": [-2.08, 3.28, -1.73], "Hf88": [2.59, 3.47, -1.42], "O95": [-1.59, 2.45, -3.51], "O168": [-0.84, 4.75, -2.7], "O174": [-3.16, 4.91, -0.97], "O143": [-3.84, 3.53, -2.9]}}, "change of HSE06's formation energy in a cell of twice the area, eV": 0.0}, {"charge": "0", "formation_energy_eV": {"HSE06": 0.65, "HISS": 0.84, "r²SCAN": 0.48}, "in_HSE06": {"net_spin_moment_mu_B": 0, "atoms": [{"atom": "O199", "bonds_angstrom": {"Hf86": 1.932, "Hf72": 1.95}, "bond_angles_degrees": [136.3], "iao_charge": -0.72}, {"atom": "Hf86", "bonds_angstrom": {"O199": 1.932, "O129": 2.004, "O145": 2.061, "O118": 2.081, "O105": 2.091, "O116": 2.376}, "iao_charge": 1.51, "iao_charge_in_the_clean_stack": 1.51}, {"atom": "O130", "bonds_angstrom": {"O115": 1.444, "Hf72": 2.096, "Hf87": 2.193}, "bond_angles_degrees": [71.4, 102.4, 160.5], "iao_charge": -0.42, "iao_charge_in_the_clean_stack": -0.72}, {"atom": "Hf87", "bonds_angstrom": {"O181": 2.023, "O106": 2.083, "O109": 2.182, "O135": 2.186, "O154": 2.188, "O130": 2.193, "O152": 2.275}, "iao_charge": 1.6, "iao_charge_in_the_clean_stack": 1.6}, {"atom": "O115", "bonds_angstrom": {"O130": 1.444, "Hf72": 2.132, "Hf49": 2.231, "Hf50": 2.546}, "bond_angles_degrees": [68.7, 84.3, 112.9, 115.9, 128.9, 144.0], "iao_charge": -0.4, "iao_charge_in_the_clean_stack": -0.8}], "new_bonds_angstrom": {"Hf50–O115": 2.55, "Hf72–O199": 1.95, "Hf86–O199": 1.93, "Hf87–O130": 2.19, "O115–O130": 1.44}, "broken_bonds_angstrom": {"Hf86–O130": 4.26, "Hf87–O115": 2.87}, "largest_move_of_a_host_atom_angstrom": {"within 5 Å": 2.96, "beyond": 0.19}, "included_correction_for_periodic_images_eV": 0.0, "near_atoms_angstrom": {"O199": [0.0, 0.0, 0.0], "Hf86": [-0.51, -1.49, -1.12], "Hf72": [1.33, 0.34, 1.38], "O102": [2.61, -0.75, 0.16], "O105": [1.24, -1.11, -2.2], "O145": [-2.44, -1.42, -0.41], "O104": [2.29, 1.78, 0.07], "O185": [0.22, 1.92, 2.18], "Hf93": [2.57, 0.38, -1.57], "O129": [-1.4, -0.54, -2.64], "O130": [0.47, -0.73, 2.97], "O115": [1.43, -1.58, 2.3], "O118": [0.68, -3.06, -0.44], "O108": [-2.76, 1.61, -0.83], "O110": [1.39, 1.86, -2.43], "O119": [-2.86, -0.16, 1.78], "O106": [-1.02, -2.61, 2.02], "Hf50": [0.54, -3.81, 1.45], "O116": [-1.49, -3.41, -2.13], "Hf87": [-0.77, -2.18, 4.05], "O154": [-1.34, -0.13, 4.56], "O135": [-2.94, -2.02, 3.79], "O152": [0.73, -3.8, 3.49], "Hf49": [2.59, -2.85, 3.73], "O109": [1.1, -2.1, 5.15], "O181": [-1.52, -3.83, 4.96]}}, "change of HSE06's formation energy in a cell of twice the area, eV": 0.01, "higher_forms_without_the_electronic_search": {"HSE06": [{"eV_higher": 0.06, "net_spin_moment_mu_B": 0, "new_bonds_angstrom": {"Hf72–O199": 2.25, "Hf86–O199": 2.19, "Hf93–O199": 2.69, "O130–O199": 1.47}}], "r²SCAN": [{"eV_higher": 0.07, "net_spin_moment_mu_B": 0, "new_bonds_angstrom": {"Hf72–O199": 2.26, "Hf86–O199": 2.2, "Hf93–O199": 2.69, "O130–O199": 1.5}}, {"eV_higher": 0.28, "net_spin_moment_mu_B": 0, "new_bonds_angstrom": {"Hf58–O159": 2.36, "Hf71–O104": 2.15, "Hf84–O180": 2.49, "Hf93–O199": 2.35, "O130–O199": 1.5}, "broken_bonds_angstrom": {"Hf59–O180": 3.4, "Hf71–O107": 3.01, "Hf79–O120": 3.15, "Hf93–O104": 2.94}}, {"eV_higher": 0.51, "net_spin_moment_mu_B": 0, "new_bonds_angstrom": {"Hf52–O110": 2.39, "Hf52–O199": 2.28, "Hf63–O129": 2.54, "Hf73–O129": 2.37, "Hf93–O199": 2.4, "O130–O199": 1.49}, "broken_bonds_angstrom": {"Hf52–O143": 3.64, "Hf52–O174": 3.5, "Hf83–O129": 3.1}}, {"eV_higher": 0.77, "net_spin_moment_mu_B": 0, "new_bonds_angstrom": {"Hf52–O199": 2.08, "O159–O199": 1.47}}]}}, {"charge": "−1", "formation_energy_eV": {"HSE06": 2.63, "HISS": 2.94, "r²SCAN": 1.91}, "in_HSE06": {"net_spin_moment_mu_B": 1, "atoms": [{"atom": "O199", "bonds_angstrom": {"Hf86": 2.115, "Hf52": 2.13, "Hf93": 2.338}, "bond_angles_degrees": [97.4, 117.4, 134.9], "iao_charge": -0.68}, {"atom": "O130", "bonds_angstrom": {"Hf72": 2.036, "Hf86": 2.054}, "bond_angles_degrees": [124.4], "iao_charge": -0.52, "iao_charge_in_the_clean_stack": -0.72}, {"atom": "Hf52", "bonds_angstrom": {"O95": 2.024, "O159": 2.128, "O199": 2.13, "O108": 2.14, "O168": 2.291, "O186": 2.312, "O110": 2.396}, "iao_charge": 1.64, "iao_charge_in_the_clean_stack": 1.61}, {"atom": "O174", "bonds_angstrom": {"Hf65": 2.083, "Hf67": 2.084, "Hf92": 2.126}, "bond_angles_degrees": [102.7, 105.0, 118.7], "iao_charge": -0.79, "iao_charge_in_the_clean_stack": -0.8}, {"atom": "Hf83", "bonds_angstrom": {"O145": 1.971, "O166": 1.98, "O153": 1.997, "O148": 2.065, "O108": 2.111}, "iao_charge": 1.54, "iao_charge_in_the_clean_stack": 1.56}, {"atom": "O129", "bonds_angstrom": {"Hf86": 2.038, "Hf69": 2.068, "Hf73": 2.361, "Hf63": 2.621}, "bond_angles_degrees": [81.5, 83.6, 85.9, 99.0, 113.2, 162.9], "iao_charge": -0.81, "iao_charge_in_the_clean_stack": -0.77}, {"atom": "Hf86", "bonds_angstrom": {"O129": 2.038, "O118": 2.046, "O130": 2.054, "O145": 2.067, "O105": 2.098, "O199": 2.115}, "iao_charge": 1.53, "iao_charge_in_the_clean_stack": 1.51}, {"atom": "O116", "bonds_angstrom": {"Hf58": 2.027, "Hf63": 2.106, "Hf92": 2.13}, "bond_angles_degrees": [105.3, 109.6, 130.1], "iao_charge": -0.77, "iao_charge_in_the_clean_stack": -0.81}], "new_bonds_angstrom": {"Hf52–O110": 2.4, "Hf52–O199": 2.13, "Hf63–O129": 2.62, "Hf73–O129": 2.36, "Hf86–O199": 2.12, "Hf93–O199": 2.34}, "broken_bonds_angstrom": {"Hf52–O174": 3.61, "Hf83–O129": 3.07, "Hf86–O116": 2.87}, "largest_move_of_a_host_atom_angstrom": {"within 5 Å": 1.13, "beyond": 0.43}, "hirshfeld_spins": {"O130": 0.6, "O199": 0.31}, "hyperfine_couplings_MHz": [{"atom": "O130", "isotope": "O-17", "isotropic": -47.9, "principal_values": [-258.7, 56.7, 58.3]}, {"atom": "O199", "isotope": "O-17", "isotropic": -87.8, "principal_values": [-201.5, -31.4, -30.5]}, {"atom": "O106", "isotope": "O-17", "isotropic": -12.1, "principal_values": [-23.1, -6.7, -6.6]}, {"atom": "O110", "isotope": "O-17", "isotropic": -13.8, "principal_values": [-22.1, -9.7, -9.7]}], "localised_orbitals": [{"eV": 2.53, "spin": "down", "filling": 0.0, "share_on_the_near_atoms": 0.9, "largest_shares": {"O130": 0.51, "O199": 0.28}}], "included_correction_for_periodic_images_eV": 0.03, "near_atoms_angstrom": {"O130": [-0.24, -0.53, 0.8], "O199": [0.15, 0.63, -0.93], "Hf86": [-0.32, -1.42, -1.06], "Hf72": [1.45, 0.26, 1.61], "O102": [2.51, -0.79, 0.29], "O145": [-2.33, -1.45, -0.57], "O105": [1.53, -1.31, -2.02], "Hf93": [2.42, 0.45, -1.47], "O185": [0.32, 1.88, 2.21], "Hf52": [-0.83, 2.44, -1.47], "O104": [2.43, 1.72, 0.22], "O108": [-2.59, 1.37, -0.87], "O118": [0.62, -3.13, -0.44], "O119": [-2.89, -0.16, 1.65], "O129": [-0.86, -1.17, -3.0], "O115": [1.25, -1.31, 2.85], "O106": [-0.97, -2.63, 1.98], "O110": [1.32, 2.07, -2.44], "O159": [0.67, 3.55, -0.44], "O186": [-1.66, 3.27, 0.53], "Hf83": [-3.51, -0.34, -1.7], "O95": [-1.48, 2.27, -3.38], "Hf73": [1.26, -1.42, -4.01], "O116": [-1.57, -3.75, -2.2], "O166": [-3.21, 0.28, -3.55], "Hf69": [-1.44, -0.32, -4.8], "Hf58": [0.03, -4.86, -1.62], "O168": [-0.59, 4.44, -2.56], "O148": [-4.09, -2.11, -2.59], "O153": [-5.25, 0.06, -0.8], "Hf63": [-1.29, -3.42, -4.26], "Hf92": [-3.64, -3.99, -1.79], "O174": [-3.29, 5.04, -1.02], "Hf65": [-2.78, 5.41, 0.96], "Hf67": [-5.04, 3.99, -1.43]}}, "change of HSE06's formation energy in a cell of twice the area, eV": -0.23, "higher_forms_without_the_electronic_search": {"r²SCAN": [{"eV_higher": 0.25, "net_spin_moment_mu_B": 1, "new_bonds_angstrom": {"Hf52–O199": 2.07, "Hf63–O129": 2.31, "Hf73–O129": 2.31, "Hf83–O199": 2.64, "Hf86–O199": 2.2}, "broken_bonds_angstrom": {"Hf52–O143": 3.35, "Hf52–O174": 3.15, "Hf67–O182": 2.85, "Hf83–O129": 3.18}}]}}, {"charge": "−2", "formation_energy_eV": {"HSE06": 3.29, "HISS": 3.64, "r²SCAN": 2.37}, "in_HSE06": {"net_spin_moment_mu_B": 0, "atoms": [{"atom": "O199", "bonds_angstrom": {"Hf52": 1.984, "Hf83": 2.145, "Hf86": 2.149}, "bond_angles_degrees": [96.3, 112.3, 149.0], "iao_charge": -0.75}, {"atom": "Hf52", "bonds_angstrom": {"O199": 1.984, "O95": 2.026, "O159": 2.184, "O108": 2.19, "O168": 2.279, "O186": 2.303, "O110": 2.791}, "iao_charge": 1.64, "iao_charge_in_the_clean_stack": 1.61}, {"atom": "O174", "bonds_angstrom": {"Hf67": 2.063, "Hf65": 2.09, "Hf92": 2.223}, "bond_angles_degrees": [100.8, 107.3, 121.4], "iao_charge": -0.81, "iao_charge_in_the_clean_stack": -0.8}, {"atom": "Hf67", "bonds_angstrom": {"O143": 2.032, "O174": 2.063, "O175": 2.096, "O113": 2.105, "O132": 2.154, "O144": 2.314, "O108": 2.539}, "iao_charge": 1.55, "iao_charge_in_the_clean_stack": 1.52}, {"atom": "O182", "bonds_angstrom": {"Hf80": 2.035, "Hf61": 2.081, "Hf65": 2.184}, "bond_angles_degrees": [104.5, 110.4, 131.8], "iao_charge": -0.78, "iao_charge_in_the_clean_stack": -0.82}, {"atom": "Hf83", "bonds_angstrom": {"O166": 1.999, "O145": 2.024, "O153": 2.089, "O199": 2.145, "O148": 2.203, "O108": 2.211}, "iao_charge": 1.56, "iao_charge_in_the_clean_stack": 1.56}, {"atom": "O129", "bonds_angstrom": {"Hf86": 2.035, "Hf69": 2.12, "Hf73": 2.254, "Hf63": 2.343}, "bond_angles_degrees": [87.9, 88.3, 88.9, 101.3, 125.8, 144.6], "iao_charge": -0.78, "iao_charge_in_the_clean_stack": -0.77}, {"atom": "Hf86", "bonds_angstrom": {"O130": 1.97, "O129": 2.035, "O145": 2.056, "O105": 2.092, "O118": 2.111, "O199": 2.149}, "iao_charge": 1.54, "iao_charge_in_the_clean_stack": 1.51}], "new_bonds_angstrom": {"Hf52–O110": 2.79, "Hf52–O199": 1.98, "Hf63–O129": 2.34, "Hf67–O108": 2.54, "Hf73–O129": 2.25, "Hf83–O199": 2.15, "Hf86–O199": 2.15, "Hf93–O130": 2.36}, "broken_bonds_angstrom": {"Hf52–O174": 3.2, "Hf67–O182": 3.06, "Hf83–O129": 3.18, "Hf86–O116": 3.02}, "largest_move_of_a_host_atom_angstrom": {"within 5 Å": 1.18, "beyond": 0.36}, "included_correction_for_periodic_images_eV": 0.14, "near_atoms_angstrom": {"O130": [0.58, 0.1, -0.04], "Hf86": [-0.37, -1.23, -1.15], "O199": [-1.29, 0.66, -1.59], "Hf72": [1.57, 0.34, 1.63], "O145": [-2.32, -1.38, -0.5], "O105": [1.54, -1.24, -2.01], "Hf93": [2.53, 0.4, -1.34], "O185": [0.32, 1.89, 2.22], "O102": [2.9, -0.68, 0.48], "O118": [0.5, -3.02, -0.45], "O104": [2.49, 1.85, 0.23], "O106": [-0.93, -2.45, 1.91], "O119": [-2.84, -0.01, 1.62], "O110": [1.35, 1.88, -2.32], "O115": [1.21, -1.27, 2.77], "Hf52": [-1.22, 2.65, -1.54], "O129": [-0.79, -1.37, -3.13], "O159": [0.51, 3.46, -0.49], "Hf83": [-3.3, -0.07, -1.69], "O186": [-1.73, 3.32, 0.6], "O108": [-3.24, 2.02, -0.98], "Hf73": [1.28, -1.44, -4.02], "O95": [-1.58, 2.48, -3.53], "O166": [-3.16, 0.35, -3.64], "Hf69": [-1.41, -0.29, -4.85], "O148": [-3.99, -1.98, -2.56], "O153": [-5.15, 0.11, -0.73], "O168": [-0.63, 4.56, -2.63], "Hf63": [-1.3, -3.34, -4.29], "Hf92": [-3.64, -3.91, -1.78], "O175": [-5.03, 3.13, 0.51], "O174": [-3.27, 5.04, -0.97], "Hf65": [-2.77, 5.49, 1.01], "O143": [-4.01, 3.57, -3.23], "Hf67": [-4.91, 3.88, -1.44], "O132": [-6.13, 2.44, -2.46], "Hf80": [-6.14, -3.63, 1.12], "O182": [-4.95, -5.28, 1.02], "Hf61": [-5.62, 4.25, 2.33], "O113": [5.81, 4.61, -1.59], "O144": [-5.09, -5.15, -2.66]}}, "change of HSE06's formation energy in a cell of twice the area, eV": -0.07, "higher_forms_without_the_electronic_search": {"r²SCAN": [{"eV_higher": 0.05, "net_spin_moment_mu_B": 0, "new_bonds_angstrom": {"Hf52–O199": 1.98, "Hf63–O129": 2.31, "Hf67–O108": 2.54, "Hf73–O129": 2.28, "Hf83–O199": 2.16, "Hf86–O199": 2.2}, "broken_bonds_angstrom": {"Hf52–O143": 3.34, "Hf52–O174": 3.16, "Hf67–O182": 2.97, "Hf83–O129": 3.13, "Hf86–O116": 2.86}}, {"eV_higher": 0.13, "net_spin_moment_mu_B": 0, "new_bonds_angstrom": {"Hf50–O115": 2.41, "Hf50–O130": 2.29, "Hf55–O130": 2.42, "Hf58–O159": 2.45, "Hf72–O199": 2.03, "Hf80–O117": 2.63, "Hf86–O199": 2.09, "Hf93–O199": 2.16}, "broken_bonds_angstrom": {"Hf50–O151": 3.22}}, {"eV_higher": 0.17, "net_spin_moment_mu_B": 0, "new_bonds_angstrom": {"Hf50–O130": 2.06, "Hf51–O118": 2.37, "Hf52–O110": 2.4, "Hf52–O199": 2.45, "Hf54–O118": 2.29, "Hf58–O130": 2.15, "Hf72–O199": 2.2, "Hf86–O199": 2.0, "Hf93–O199": 2.74}, "broken_bonds_angstrom": {"Hf50–O151": 3.33, "Hf52–O143": 3.76, "Hf52–O174": 3.46, "Hf53–O155": 3.01, "Hf72–O130": 3.97, "Hf79–O120": 3.04, "Hf86–O116": 3.12, "Hf86–O118": 4.13}}, {"eV_higher": 0.28, "net_spin_moment_mu_B": 0, "new_bonds_angstrom": {"Hf52–O110": 2.42, "Hf52–O199": 2.01, "Hf63–O129": 2.56, "Hf73–O129": 2.33, "Hf86–O199": 2.09, "Hf93–O199": 2.26}, "broken_bonds_angstrom": {"Hf52–O143": 3.76, "Hf52–O174": 3.61, "Hf83–O129": 3.1, "Hf86–O116": 3.02}}]}}], "to_add_to_HSE06's_formation_energies_eV": {"with O from amorphous HfO₂ that is in equilibrium with the element Hf": 5.25}, "charges_tried_and_not_held": {"HSE06": {"+2": "a hole lay in the stack's own filled states, wholly or in part"}, "r²SCAN": {"+2": "a hole lay in the stack's own filled states, wholly or in part"}}, "agreement_of_the_functionals": {"formation_energies_of_one_sign": "4 of 4"}, "run_times": ["r²SCAN relaxation in our DFT code (198 atoms): 98 s on 16 vCPUs (AMD EPYC).", "search of the defect's forms with the learned potential PET-MAD, 2 runs (199 atoms): 392 to 412 s each on 16 vCPUs (AMD EPYC).", "r²SCAN single point with a search for lower states in our DFT code (198 atoms): 454 s on 16 vCPUs (AMD EPYC).", "r²SCAN rough single points on the proposed forms in our DFT code, 7 runs (199 atoms): 175 to 261 s each on 16 vCPUs (AMD EPYC 9755, Intel Xeon 6975P-C, Intel Xeon Platinum 8488C).", "r²SCAN relaxation in our DFT code, 31 runs (198 to 199 atoms): 14 to 50 s each on one H100.", "relaxations with a learned potential, and not DFT, 8 runs (199 atoms): 7 to 20 s each on one shared H100.", "r²SCAN single point with a search for lower states in our DFT code, 6 runs (199 atoms): 16 to 31 s each on one H100.", "HSE06 relaxation in our DFT code (198 atoms): 648 s on 16 vCPUs (AMD EPYC).", "HSE06 single point with a search for lower states in our DFT code (198 atoms): 58 s on one H200.", "HSE06 relaxation in our DFT code, 11 runs (199 to 397 atoms): 21 to 126 s each on one H100.", "HSE06 single point with a search for lower states in our DFT code, 5 runs (199 atoms): 52 to 65 s each on one H100.", "HISS single point with a search for lower states in our DFT code, 5 runs (198 to 199 atoms): 69 to 106 s each on one H100.", "TASK single point with a search for lower states in our DFT code, 4 runs (199 atoms): 17 to 26 s each on one H100.", "TASK single point with a search for lower states in our DFT code (198 atoms): 451 s on 16 vCPUs (AMD EPYC).", "HSE06 relaxation in our DFT code (396 atoms): 50 s on one H200."]}